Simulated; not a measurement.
{"formula": "Y2In2SeS3", "space_group": "P3m1", "property": "electronic permittivity and Born charges", "method": {"name": "HSE06 perturbation theory, with the ions held, on the structure from r²SCAN+rVV10", "program": "dft", "known_error": "In our tests of HSE06 on 19 crystals without moments, the electronic permittivity was typically 2% from the measured one, and at worst 35% too low."}, "notes": ["The indices and the reflectance, at normal incidence, hold well below the gap and above the vibrations, and the polarisability is by Clausius and Mossotti's relation. A single permittivity is a mean over directions, and the single index and the reflectance follow from the mean electronic permittivity. The principal indices are listed lowest first, and the birefringence is their spread.", "Tensors have x along a and y in the plane of a and b, and a Born tensor is that of the atom at its site's listed position, with a row for each direction of the field. An element's sites are numbered in the structure's order.", "The structure's stability wasn't tested in HSE06."], "caution": "Some of these results are doubtful; see the notes after them.", "values": {"electronic_permittivity": 7.52, "refractive_index": 2.74, "principal_refractive_indices": [2.695, 2.695, 2.833], "birefringence": 0.138, "reflectance_below_the_gap": 0.217, "electronic_polarisability_Å3_per_formula_unit": 33.9, "electronic_permittivity_tensor": [[7.26, 0, 0], [0, 7.26, 0], [0, 0, 8.03]], "born_charges_e": [{"site": "Y1", "mean": 3.76, "tensor": [[4.03, 0, 0], [0, 4.03, 0], [0, 0, 3.21]]}, {"site": "Y2", "mean": 3.61, "tensor": [[3.96, 0, 0], [0, 3.96, 0], [0, 0, 2.91]]}, {"site": "In1", "mean": 2.44, "tensor": [[1.87, 0, 0], [0, 1.87, 0], [0, 0, 3.56]]}, {"site": "In2", "mean": 2.37, "tensor": [[1.88, 0, 0], [0, 1.88, 0], [0, 0, 3.34]]}, {"site": "Se", "mean": -2.87, "tensor": [[-2.84, 0, 0], [0, -2.84, 0], [0, 0, -2.94]]}, {"site": "S1", "mean": -3.07, "tensor": [[-2.94, 0, 0], [0, -2.94, 0], [0, 0, -3.35]]}, {"site": "S2", "mean": -3.12, "tensor": [[-2.98, 0, 0], [0, -2.98, 0], [0, 0, -3.41]]}, {"site": "S3", "mean": -3.1, "tensor": [[-2.99, 0, 0], [0, -2.99, 0], [0, 0, -3.31]]}]}, "structure": {"cell": {"a": 3.983, "c": 15.096}, "sites": [["Y", "1a", 0, 0, 0], ["Y", "1a", 0, 0, 0.4925], ["In", "1b", "1/3", "2/3", 0.2438], ["In", "1c", "2/3", "1/3", 0.7508], ["Se", "1b", "1/3", "2/3", 0.6049], ["S", "1b", "1/3", "2/3", 0.9022], ["S", "1c", "2/3", "1/3", 0.1015], ["S", "1c", "2/3", "1/3", 0.3953]], "relaxed_in": "r²SCAN+rVV10", "starting_structure": "a calculated one from the Open Quantum Materials Database"}, "ground_state": {"method": "r²SCAN+rVV10", "program": "dft", "energy_above_hull_meV_per_atom": 87, "magnetic_order": "none"}, "notes_on_the_results": {"notes": ["Those differ slightly, which adds to the error of any difference between the runs, and can by itself fail a check.", "The field's k-mesh was a little too coarse. So HSE06's response is corrected by two thirds of the change that r²SCAN shows from that mesh to a converged one, since HSE06's electronic permittivity changed by about that share in our tests. Uncorrected, the mean electronic permittivity is 7.37.", "Where the gap without exact exchange is narrow or closed, as it is here, HSE06's electronic permittivity can be far off.", "The remaining notes are on the crystal's structure and ground state.", "At its size, the gap in r²SCAN+rVV10 is typically 20 to 40% too narrow, by our tests, and can be under half the real one."]}, "run_times": {"this_property": ["HSE06 single point (8 atoms, 36 k-points): 15 s on 16 vCPUs (Intel Xeon).", "HSE06 DFPT permittivity and Born charges with their ground state (8 atoms, 36 k-points): 7.5 min on 16 vCPUs (Intel Xeon).", "r²SCAN DFPT permittivity and Born charges with their ground state (8 atoms, 36 k-points): 65 s on 4 vCPUs (Intel Xeon).", "r²SCAN DFPT permittivity and Born charges with their ground state (8 atoms, 98 k-points, further k-points of its own for the field's response): 33 s on 16 vCPUs (Intel Xeon).", "Together these used 2.3 vCPU-hours."]}}